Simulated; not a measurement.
{"material": "AlN with Li on 12.5% of the cation sites and Si on 25% of the cation sites, stress-free", "series": ["AlN with 6 Li on cation sites and 12 X on cation sites, in a cell of 48 formula units, stress-free: the element X changes", "AlN with n Li on cation sites and 2n Si on cation sites, in a cell of 48 formula units, stress-free: the number n changes"], "method": "Plane-wave PAW DFT in our DFT code, with static nuclei, in a neutral periodic cell of 48 formula units, Al30Si12Li6N48. Structures were searched with the learned potential PET-MAD, which also proposed the steps, and relaxed on r²SCAN+rVV10's forces at the k-point (¼, ¼, ¼). Values in r²SCAN, PBEsol and LDA are each relaxed again in that functional, on its own lattice, and HSE06's are single points on the r²SCAN+rVV10 structures. Energies, gaps and charges are taken on four k-points that include Γ, after a search for lower electronic states, which also tries spin in the main method, and in the others if the gap is narrow. A gap is between the last filled and the first empty level there, a defect's included. The smooth cutoff is centred at 570 eV, or 510 eV in HSE06. The cell's size and c/a are free, and it keeps its hexagonal shape. The cations are in one fixed quasi-random arrangement. Coordinations are Hoppe's effective ones, with their weighted bond lengths. The dopants' and vacancies' sites aren't searched again in the reversed state, so it can differ in energy. Uniform reversal is a climbing elastic band on which the columns of atoms along c are held in step. The atoms are otherwise free. A barrier is its top over the starting state. That top wasn't tested for a second unstable direction, so a lower way may lie beside it. The polarisation is half the charge that a reversal moves along c, by Berry phases. Those phases, and the images' and the reversed state's energies, are at (¼, ¼, ¼). The steepest slope is the field along c at which the band's own path would run downhill throughout. Nothing is relaxed in a field, so it only estimates the intrinsic coercive field. Real films switch by nuclei and moving walls, at lower fields. The free path holds no atoms, and its barrier depends on the cell's size. It was searched with PET-MAD, on which its way between the saddles rests. The other methods have only the saddle that is highest in the main one.", "known_errors": ["The checks against measurements give mean differences, for r²SCAN+rVV10 unless another method is named. Our marks were set beforehand. A value's is in brackets, and changes between compositions or stresses have to be within 50% of their size, with 80% going the right way.", "The polarisation, against the remanent one of AlScN, AlBN, AlYN, AlGdN, GaScN and ZnMgO films: 7% off on 15 values (mark 10%); the changes are 37% off; 6 of 6 go the right way. This met our marks.", "The steepest slope of a uniform reversal's energy against its polarisation, in stress-free cells, against alloy films' coercive fields: 4.0 times as large on 9 values (mark 50%). This missed our marks. In clamped AlScN it's 6 times. Films switch by nuclei and moving walls.", "That slope's relative changes, against those of coercive fields: the changes are 39% off; 12 of 14 go the right way. This met our marks.", "Barriers have no measured values. Other dopants weren't checked, nor the effects of vacancies.", "VASP's r²SCAN+rVV10 differs by 1% on 6 barriers (of 228 meV per formula unit on average).", "In undoped crystals, on 24 barriers (of 409 meV per formula unit on average), the differences from the RPA are 3% for r²SCAN+rVV10, 4% for r²SCAN, 8% for PBEsol, 4% for LDA and 2% for HSE06.", "The free path is searched twice, the second time harder, and the lower sound one is kept. ", "Our DFT code warns that the Berry phases' mesh is coarse, but 2×2×4 k-points changed 7 polarisations by 0.2% at most.", "Another quasi-random arrangement of the dopants changed 12 uniform barriers by 4% on average, and 19 meV per formula unit at most."], "starting_state": {"r²SCAN+rVV10": {"a_A": 3.072, "c_A": 4.925, "c_over_a": 1.603, "mean_u": 0.3807, "least_and_most_buckling_of_a_column_A": [0.43, 0.74], "volume_per_cation_site_A3": 20.13, "by_element": {"Al": {"coordination": 3.8, "bond_A": 1.872, "bader_charge_e": 2.5}, "Li": {"coordination": 3.9, "bond_A": 1.982, "bader_charge_e": 0.87}, "Si": {"coordination": 3.8, "bond_A": 1.765, "bader_charge_e": 3.15}, "N": {"coordination": 3.7, "bond_A": 1.847, "bader_charge_e": -2.46}}}, "gap_eV": {"r²SCAN+rVV10": 2.92, "HSE06": 3.72}}, "uniform_reversal": {"by the layered hexagonal structure": {"motion": "Each buckled layer flattens, and buckles the other way.", "barrier_meV_per_formula_unit": {"r²SCAN+rVV10": 229.8, "r²SCAN": 238.7, "PBEsol": 189.0, "LDA": 185.7, "HSE06": 224.2}, "polarisation_uC_per_cm2": {"r²SCAN+rVV10": 139.8, "r²SCAN": 139.6, "PBEsol": 138.5, "LDA": 140.6}, "steepest_slope_as_a_field_there_and_back_MV_per_cm": {"r²SCAN+rVV10": [30.7, 30.6], "r²SCAN": [31.8, 31.8], "PBEsol": [26.2, 26.2], "LDA": [26.3, 26.1]}, "reversed_state's_energy_meV_per_formula_unit": {"r²SCAN+rVV10": 0.0, "r²SCAN": 0.2, "PBEsol": -0.2, "LDA": -0.6}, "r²SCAN+rVV10": {"anions'_mean_travel_against_the_cations_A": 1.176, "effective_charge_of_an_anion_over_that_travel_e": -2.99, "images": {"charge_switched_uC_per_cm2": [0.0, 7.1, 19.3, 38.7, 68.2, 109.6, 156.6, 189.7, 220.6, 244.8, 261.6, 272.5, 279.7], "energy_meV_per_formula_unit": [0.0, 12.5, 56.5, 125.7, 188.9, 221.5, 230.0, 217.3, 175.4, 112.1, 49.7, 11.4, 0.0], "largest_force_left_eV_per_A": 0.06}}, "top": {"r²SCAN+rVV10": {"a_A": 3.267, "c_A": 4.091, "c_over_a": 1.252, "mean_u": 0.5137, "least_and_most_buckling_of_a_column_A": [-0.07, -0.03], "volume_per_cation_site_A3": 18.91, "by_element": {"Al": {"coordination": 4.5, "bond_A": 1.928, "bader_charge_e": 2.53}, "Li": {"coordination": 4.6, "bond_A": 2.038, "bader_charge_e": 0.87}, "Si": {"coordination": 4.2, "bond_A": 1.807, "bader_charge_e": 3.16}, "N": {"coordination": 4.3, "bond_A": 1.898, "bader_charge_e": -2.48}}}, "gap_eV": {"r²SCAN+rVV10": 2.92, "HSE06": 3.65}}}}, "lowest_free_path_found": {"search": "PET-MAD relaxed 10 paths, towards 1 reversed state. The one that was kept, by its r²SCAN+rVV10 top, began as the route by the layered hexagonal structure, taken by single columns. It has 16 high summits in PET-MAD, of which r²SCAN+rVV10 refined 1.", "barrier_meV_per_formula_unit": {"r²SCAN+rVV10": 87.5, "r²SCAN": 83.9, "PBEsol": 85.1, "LDA": 88.6, "HSE06": 84.6}, "r²SCAN+rVV10": {"barrier_eV_per_cell": 4.2, "barrier_over_the_lowest_uniform_one": 0.38, "columns_at_the_top": {"under a fifth of the way": 14, "on their way": 1, "over four fifths of the way": 9}}, "top": {"r²SCAN+rVV10": {"a_A": 3.077, "c_A": 5.006, "c_over_a": 1.627, "mean_u": 0.4714, "least_and_most_buckling_of_a_column_A": [-0.7, 0.77], "volume_per_cation_site_A3": 20.52, "by_element": {"Al": {"coordination": 3.8, "bond_A": 1.867, "bader_charge_e": 2.5}, "Li": {"coordination": 3.8, "bond_A": 1.979, "bader_charge_e": 0.87}, "Si": {"coordination": 3.8, "bond_A": 1.762, "bader_charge_e": 3.14}, "N": {"coordination": 3.7, "bond_A": 1.842, "bader_charge_e": -2.46}}}, "gap_eV": {"r²SCAN+rVV10": 2.77, "HSE06": 3.57}}}, "changes": {"from": "AlN, stress-free", "the barrier to uniform reversal by the layered hexagonal structure, in meV per formula unit": {"r²SCAN+rVV10": 3.6, "r²SCAN": 3.9, "PBEsol": -5.5, "LDA": -8.4, "HSE06": 0.6, "methods_agree_on_the_sign": "no"}, "the barrier on the lowest free path found, in meV per formula unit": {"r²SCAN+rVV10": -7.5, "r²SCAN": -7.5, "PBEsol": -7.4, "LDA": -7.4, "HSE06": -7.4, "methods_agree_on_the_sign": "yes"}, "the polarisation that reverses by the layered hexagonal structure, in μC/cm²": {"r²SCAN+rVV10": 4.8, "r²SCAN": 4.9, "PBEsol": 4.7, "LDA": 4.6, "methods_agree_on_the_sign": "yes"}}, "r²SCAN+rVV10_structure_at_the_top_by_the_layered_hexagonal_structure": {"cell_A": [[9.802, 0.0, 0.0], [0.0, 11.319, 0.0], [0.0, 0.0, 8.183]], "fractional_positions": {"Al": "0.0067 0.0017 0.9785; 0.1639 0.2493 0.9604; 0.0033 0.0020 0.4540; 0.1667 0.2469 0.4732; 0.0012 0.1641 0.7207; 0.1714 0.4162 0.7166; 0.0006 0.6689 0.2205; 0.1724 0.9149 0.2245; 0.0006 0.5039 0.4760; 0.9966 0.6722 0.7145; 0.1645 0.9114 0.7107; 0.3321 0.1671 0.2227; 0.4981 0.4109 0.2153; 0.4957 0.2472 0.4745; 0.3305 0.5098 0.9703; 0.4997 0.7489 0.9848; 0.4952 0.9225 0.2234; 0.5031 0.9130 0.7115; 0.8404 0.2467 0.9734; 0.6654 0.1702 0.2217; 0.6669 0.9997 0.4646; 0.8393 0.2460 0.4603; 0.6705 0.1691 0.7123; 0.8284 0.4130 0.7109; 0.6689 0.5009 0.9768; 0.8348 0.9160 0.2163; 0.6641 0.5048 0.4562; 0.8255 0.7472 0.4485; 0.6605 0.6706 0.7198; 0.8352 0.9130 0.7184", "Li": "0.0049 0.1669 0.2123; 0.1779 0.7436 0.4604; 0.3307 0.1730 0.7130; 0.3296 0.6704 0.2193; 0.3362 0.6714 0.7140; 0.6624 0.6667 0.2132", "Si": "0.1680 0.4133 0.2181; 0.9927 0.4991 0.9594; 0.1964 0.7593 0.9720; 0.3414 0.0088 0.9441; 0.4987 0.2471 0.9586; 0.3323 0.0051 0.4860; 0.4997 0.4167 0.7186; 0.3365 0.5071 0.4622; 0.4966 0.7405 0.4478; 0.6632 0.0005 0.9678; 0.8329 0.4118 0.2231; 0.8216 0.7394 0.9826", "N": "0.0021 0.9898 0.2158; 0.1762 0.2627 0.2229; 0.0005 0.1655 0.4832; 0.1763 0.4270 0.4683; 0.9996 0.9950 0.7319; 0.1598 0.2572 0.7244; 0.0018 0.1652 0.9644; 0.1541 0.4273 0.9805; 0.9996 0.4850 0.2237; 0.1532 0.7551 0.1799; 0.9890 0.6648 0.4690; 0.1784 0.9274 0.4747; 0.9977 0.4976 0.7259; 0.1493 0.7542 0.7659; 0.9675 0.6459 0.9793; 0.1941 0.9272 0.9730; 0.3338 0.0048 0.2277; 0.5000 0.2485 0.2180; 0.3350 0.1610 0.4675; 0.4920 0.4183 0.4773; 0.3372 0.9957 0.7183; 0.5119 0.2622 0.7302; 0.3443 0.1646 0.9760; 0.4998 0.4062 0.9709; 0.3266 0.4846 0.2234; 0.5027 0.7641 0.2304; 0.3527 0.6545 0.4698; 0.4933 0.9223 0.4732; 0.3432 0.4839 0.7248; 0.5077 0.7577 0.7202; 0.3377 0.6699 0.9735; 0.4993 0.9320 0.9739; 0.6674 0.0048 0.2140; 0.8251 0.2596 0.2196; 0.6657 0.1666 0.4731; 0.8328 0.4164 0.4674; 0.6674 0.0038 0.7335; 0.8314 0.2510 0.7279; 0.6574 0.1629 0.9734; 0.8409 0.4171 0.9799; 0.6736 0.4838 0.2209; 0.8356 0.7527 0.2072; 0.6586 0.6682 0.4802; 0.8302 0.9151 0.4725; 0.6577 0.4931 0.7262; 0.8303 0.7489 0.7401; 0.6656 0.6646 0.9666; 0.8163 0.9131 0.9730"}}, "run_times": ["one route's r²SCAN+rVV10 relaxations and elastic bands in our DFT code, with starts and steps from PET-MAD (96 atoms): 809 s on 8 vCPUs (AMD EPYC 9755).", "a search for paths with PET-MAD, and its r²SCAN+rVV10 saddles in our DFT code, 2 runs (96 atoms): 2,971 to 4,884 s each on 16 vCPUs (AMD EPYC 9755, Intel Xeon 6975P-C).", "r²SCAN+rVV10 single points in our DFT code, with a search for lower electronic states and Bader charges (96 atoms): 311 s on 8 vCPUs (AMD EPYC 9755).", "the phases, bands and saddle relaxed again in r²SCAN, in our DFT code, with steps from PET-MAD (96 atoms): 431 s on 8 vCPUs (AMD EPYC 9755).", "r²SCAN single points in our DFT code, with a search for lower electronic states (96 atoms): 108 s on 8 vCPUs (AMD EPYC 9755).", "the phases, bands and saddle relaxed again in PBEsol, in our DFT code, with steps from PET-MAD (96 atoms): 422 s on 8 vCPUs (AMD EPYC 9755).", "PBEsol single points in our DFT code, with a search for lower electronic states (96 atoms): 54 s on 8 vCPUs (AMD EPYC 9755).", "the phases, bands and saddle relaxed again in LDA, in our DFT code, with steps from PET-MAD (96 atoms): 299 s on 8 vCPUs (AMD EPYC 9755).", "LDA single points in our DFT code, with a search for lower electronic states (96 atoms): 59 s on 8 vCPUs (Intel Xeon 6975P-C).", "HSE06 single points in our DFT code, with a search for lower electronic states (96 atoms): 30 s on one H100.", "r²SCAN+rVV10 single points in our DFT code, with a search for lower electronic states and Berry phases (96 atoms): 129 s on 8 vCPUs (AMD EPYC 9755).", "r²SCAN single points in our DFT code, with a search for lower electronic states and Berry phases (96 atoms): 100 s on 8 vCPUs (AMD EPYC 9755).", "PBEsol single points in our DFT code, with a search for lower electronic states and Berry phases (96 atoms): 94 s on 8 vCPUs (AMD EPYC 9755).", "LDA single points in our DFT code, with a search for lower electronic states and Berry phases (96 atoms): 84 s on 8 vCPUs (AMD EPYC 9755)."]}